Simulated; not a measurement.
{"subject": "Segregation of B in place of Si, at charge 0, to the Σ5 (210)[001] symmetric tilt boundary of Si (diamond)", "series": ["Guests in place of Si at the Σ5 (210)[001] symmetric tilt boundary of Si (diamond), in which the guest or its charge changes", "B in place of Si, at charge 0, at the grain boundaries of Si (diamond), in which the boundary changes"], "method": "Plane-wave PAW r²SCAN, at a cutoff of 300 eV, with no spin–orbit coupling, zero-point energy or entropy. The periodic cell has 144 sites and one guest for every 0.99 nm² of the boundary, 10.2 Å from its images. Its size is fixed, and its second boundary is 14.6 Å away. The learned potential PET-MAD proposed forms at the boundary from 33 starts. r²SCAN relaxed 7 of those forms, mostly the likeliest to be lowest, and then 9 distortions of its lowest. The perfect crystal, in a cell of 216 sites, was searched likewise. Throughout, the perfect crystal included, the guest replaces one Si atom. It may prefer another sort of site, which isn't compared here. A guest beside a vacancy wasn't tried, and a large one may lie lower there. Relaxations ran to 0.015 eV/Å, looser than the program's default, on 5 k-points with a Gaussian smearing of 0.01 eV. Each energy is a single point, with a search for lower electronic states, extrapolated to no smearing. The other cells' meshes are about as dense. The other methods are such single points on r²SCAN's lowest structures, scaled to their own volume of Si: HSE06 (300 eV, lengths × 0.999), DD-PBE0 (300 eV, lengths × 1.0024) and PBEsol (300 eV, lengths × 0.9978). DD-PBE0 is the dielectric-dependent hybrid, with 8.5% of exact exchange, from r²SCAN's ε∞ of the crystal. The hybrids' search is the program's lighter one, without its test of stability. Levels are one-electron energies, averaged over the k-points and counted from the perfect crystal's valence edge in the same method. Up to four near the gap are listed, if they lie in it or have a fifth of their weight near the guest. Neighbours are an element's atoms up to 1.25 times as far as its nearest. A segregation energy is a form's energy less that of the guest's lowest form in the perfect crystal, so a negative one means that the boundary binds it. For that, the perfect crystal's form was copied to places in the middle of a grain of the same cell and relaxed there, and their mean is the zero. The other methods take one copy, and are corrected by how far that lies from the mean in r²SCAN. Whether the guest would dissolve or precipitate isn't tested.", "known_errors": "In our tests on 11 cases in semiconductors, twice the area moved the lowest segregation energy by 0.02 eV on average (5% of the mean size, and at most 0.15 eV). Harder searches on other potentials found a form over 0.05 eV lower, in the bulk or at the boundary, in none of 20 random cases.", "lab_check": "Too few measurements could be compared to pass or fail our segregation energies in semiconductors. The mean error of r²SCAN was 0.62 eV for 3 enthalpies in polycrystalline Si (52% of their size, with all of ours too weakly bound). The median of three of our higher-energy boundaries stood for a polycrystal.", "clean_boundary": {"method": "r²SCAN", "crystal": "diamond", "sigma": 5, "disorientation_deg": 36.87, "energy_J_m2": 0.424, "excess_volume_A": 0.03, "work_of_separation_J_m2": 2.96, "roomiest_hole_radius_A": 2.53, "roomiest_hole_radius_in_the_bulk_A": 2.36, "repeat_in_coincidence_cells": 1, "found_by": "A search of 1,396 trials on interatomic potentials, ranked by the learned PET-MAD, varied the grains' slide, the boundary's number of atoms and its repeat, at the crystal's composition. r²SCAN relaxed the lowest candidates, and this is the lowest of those that ended soundly, or the simplest that ties with it."}, "gap_of_the_perfect_crystal_eV": {"r²SCAN": 0.77, "HSE06": 1.13, "DD-PBE0": 0.99, "PBEsol": 0.47}, "doubts": ["Some of these results are doubtful; see the notes after them."], "in_the_perfect_crystal": [{"form": "in place of Si", "note": "An electron or hole lies mostly in the host's states.", "r²SCAN": {"site_without_the_guest": {"neighbours": "4 Si at a mean 2.36 Å", "Voronoi_volume_A3": 20.2}, "guest_to_neighbours_A": {"Si": [2.08, 2.08, 2.08, 2.08]}, "guest_Voronoi_volume_A3": 14.9, "largest_move_of_the_host_A": 0.27, "guest_Bader_charge_e": -1.44, "levels": []}}], "in_a_grains_middle": [{"form": "in place of Si", "note": "An electron or hole lies mostly in the host's states.", "r²SCAN": {"site_without_the_guest": {"neighbours": "4 Si at a mean 2.35 Å", "Voronoi_volume_A3": 20.2}, "guest_to_neighbours_A": {"Si": [2.08, 2.08, 2.09, 2.09]}, "guest_Voronoi_volume_A3": 14.9, "largest_move_of_the_host_A": 0.28, "guest_Bader_charge_e": -1.44, "levels": [], "copies_from_their_mean_eV": [-0.02, -0.02, 0.0, 0.01, 0.01, 0.01]}, "HSE06": {"levels": []}}], "at_the_boundary": [{"form": "in place of Si, 2.6 Å from the plane (the tightest site)", "such_places_per_nm2": 6.04, "note": "An electron or hole lies mostly in the host's states.", "r²SCAN": {"site_without_the_guest": {"neighbours": "4 Si at a mean 2.34 Å", "Voronoi_volume_A3": 19.5}, "guest_to_neighbours_A": {"Si": [2.04, 2.05, 2.07, 2.1]}, "guest_Voronoi_volume_A3": 14.3, "largest_move_of_the_host_A": 0.3, "guest_Bader_charge_e": -1.66, "levels": [], "segregation_energy_eV": -0.15}, "HSE06": {"levels": []}}, {"form": "in place of Si, 1.9 Å from the plane", "such_places_per_nm2": 6.04, "note": "An electron or hole lies mostly in the host's states.", "r²SCAN": {"site_without_the_guest": {"neighbours": "4 Si at a mean 2.34 Å", "Voronoi_volume_A3": 20.2}, "guest_to_neighbours_A": {"Si": [2.06, 2.07, 2.07, 2.07]}, "guest_Voronoi_volume_A3": 14.8, "largest_move_of_the_host_A": 0.3, "guest_Bader_charge_e": -1.61, "levels": [], "segregation_energy_eV": -0.12}}, {"form": "in place of Si, 0.8 Å from the plane", "such_places_per_nm2": 6.04, "note": "An electron or hole lies mostly in the host's states.", "r²SCAN": {"site_without_the_guest": {"neighbours": "4 Si at a mean 2.35 Å", "Voronoi_volume_A3": 20.2}, "guest_to_neighbours_A": {"Si": [2.03, 2.05, 2.1, 2.12]}, "guest_Voronoi_volume_A3": 15.0, "largest_move_of_the_host_A": 0.3, "guest_Bader_charge_e": -1.54, "levels": [], "segregation_energy_eV": 0.01}}, {"form": "in place of Si, 3.6 Å from the plane", "such_places_per_nm2": 6.04, "note": "An electron or hole lies mostly in the host's states.", "r²SCAN": {"site_without_the_guest": {"neighbours": "4 Si at a mean 2.36 Å", "Voronoi_volume_A3": 20.3}, "guest_to_neighbours_A": {"Si": [2.08, 2.09, 2.09, 2.09]}, "guest_Voronoi_volume_A3": 15.0, "largest_move_of_the_host_A": 0.29, "guest_Bader_charge_e": -1.37, "levels": [], "segregation_energy_eV": 0.05}}, {"form": "in place of Si, on the plane", "such_places_per_nm2": 3.02, "note": "An electron or hole lies mostly in the host's states.", "r²SCAN": {"site_without_the_guest": {"neighbours": "4 Si at a mean 2.37 Å", "Voronoi_volume_A3": 20.4}, "guest_to_neighbours_A": {"Si": [2.05, 2.06, 2.13, 2.13]}, "guest_Voronoi_volume_A3": 15.2, "largest_move_of_the_host_A": 0.3, "guest_Bader_charge_e": -1.4, "levels": [], "segregation_energy_eV": 0.13}}, {"form": "in place of Si, 1.1 Å from the plane (the roomiest site)", "such_places_per_nm2": 6.04, "note": "An electron or hole lies mostly in the host's states.", "r²SCAN": {"site_without_the_guest": {"neighbours": "4 Si at a mean 2.37 Å", "Voronoi_volume_A3": 21.0}, "guest_to_neighbours_A": {"Si": [2.05, 2.06, 2.13, 2.14]}, "guest_Voronoi_volume_A3": 15.5, "largest_move_of_the_host_A": 0.3, "guest_Bader_charge_e": -1.32, "levels": [], "segregation_energy_eV": 0.18}}], "lowest_form": {"segregation_energy_eV": {"r²SCAN": -0.15, "HSE06": -0.16, "DD-PBE0": -0.15, "PBEsol": -0.13}, "agreement": "The methods agree on the sign. In r²SCAN, HSE06, DD-PBE0 and PBEsol the boundary binds the guest. They span 0.03 eV, or 19% of the largest."}, "structure": {"about": "The lowest form at the boundary, relaxed in r²SCAN, in Å, from the guest outwards. The boundary is normal to z.", "cell": [[8.166, 6.087, 0.0], [-8.166, 6.087, 0.0], [0.0, 0.0, 29.277]], "atoms": "B 0.00 0.00 0.00; Si -1.20 0.52 -1.56; Si -1.14 -0.55 1.61; Si 1.21 1.56 0.61; Si 1.25 -1.65 -0.34; Si 0.53 -0.62 3.29; Si 2.33 0.76 2.53; Si -2.68 -1.24 -2.20; Si 0.02 1.20 -3.48; Si -2.63 2.38 -1.06; Si 2.71 -1.26 -2.20; Si 0.07 -3.60 -1.05; Si 2.72 2.39 -1.03; Si 0.13 3.50 1.43; Si -2.54 -2.45 1.45; Si 2.76 -2.46 1.41; Si -3.04 0.75 2.49; Si 1.40 -0.64 -4.07; Si -1.33 -3.05 -2.88; Si 1.40 3.03 -2.88; Si -1.32 4.22 -0.37; Si -4.04 -1.89 -0.36; Si 4.08 0.61 -1.79; Si -4.09 1.81 0.70; Si -1.33 -4.31 0.70; Si 4.15 -0.62 1.80; Si 1.87 -2.50 3.65; Si -0.84 3.56 3.65; Si -0.74 0.01 5.12; Si -2.12 1.76 4.40; Si 0.02 -2.44 -4.72; Si 0.01 4.84 -2.24; Si -5.43 0.01 -0.01; Si 5.45 0.02 -0.01; Si -3.52 -2.49 3.65; Si -4.03 -0.64 -4.05; Si -1.33 1.83 -5.32; Si 3.33 1.79 4.38; Si -4.04 3.03 -2.85; Si -4.86 -0.62 3.30; Si -0.35 -5.37 2.55; Si 0.62 -4.32 4.40; Si -2.13 -1.86 5.52; Si -2.68 -0.03 -5.88; Si 2.76 -0.03 -5.89; Si -2.72 3.64 -4.71; Si 2.75 3.65 -4.71; Si -5.40 1.23 -3.56; Si 5.48 1.22 -3.56; Si 3.29 -1.86 5.50; Si 5.99 -0.65 3.31; Si 1.95 2.43 6.18; Si -1.32 -1.84 -6.57; Si 4.70 0.02 5.12; Si 0.59 4.23 5.49; Si 0.62 0.60 6.91; Si -6.71 -0.69 1.80; Si 1.39 -4.24 -5.37; Si 4.11 1.84 -5.38; Si -6.80 0.63 -1.77; Si -0.77 -3.67 6.20; Si -3.51 2.42 6.19; Si 0.01 2.44 -7.18; Si 1.98 -1.26 7.38; Si 1.37 0.59 -7.68; Si 1.41 4.25 -6.56; Si 4.12 -1.84 -6.57; Si 6.83 -0.64 -4.08; Si -6.16 0.01 5.12; Si -3.46 -1.26 7.39; Si -4.82 0.60 6.92; Si 0.06 -1.24 -8.40; Si -2.71 -3.64 -7.22; Si 2.74 -3.64 -7.22; Si 0.60 -3.06 8.03; Si -4.07 0.59 -7.67; Si -0.76 1.22 8.70; Si -2.13 3.03 8.02; Si -0.74 4.83 7.38; Si 3.32 3.03 8.03; Si 6.06 0.60 6.91; Si -2.11 -0.65 9.23; Si -1.30 3.04 -9.08; Si 1.42 -3.04 -9.10; Si 3.32 -0.65 9.23; Si -2.71 1.17 -9.47; Si 2.73 1.17 -9.47; Si 4.68 1.22 8.71; Si -8.12 -0.03 -5.89; Si -5.39 -1.24 -8.40; Si 5.50 -1.24 -8.40; Si -0.74 -2.45 9.88; Si 6.82 0.59 -7.68; Si -1.33 -0.59 -10.19; Si -4.03 -3.04 -9.10; Si 0.01 -4.91 -9.47; Si 0.60 1.83 10.53; Si 1.98 3.64 9.88; Si 0.60 5.44 9.23; Si -6.21 1.22 8.71; Si 4.11 -0.59 -10.19; Si 4.70 -2.45 9.87; Si 1.96 -0.03 11.05; Si -2.61 -2.39 -10.95; Si 1.45 1.81 -11.30; Si 0.11 3.69 -10.94; Si -2.12 -4.25 10.53; Si 2.83 -2.39 -10.95; Si -3.49 -0.03 11.05; Si -4.84 1.83 10.53; Si 0.60 -1.85 11.73; Si -0.36 0.43 -12.06; Si -3.99 1.81 -11.29; Si -1.27 -4.28 -11.30; Si -6.78 -0.59 -10.19; Si -0.74 2.45 12.37; Si -2.13 4.24 11.73; Si -4.85 -1.84 11.73; Si -2.10 0.58 12.84; Si 1.98 -3.64 12.37; Si 5.08 0.43 -12.06; Si -2.17 1.81 -12.82; Si 3.34 0.58 12.84; Si 7.40 -0.03 11.05; Si 3.27 1.81 -12.82; Si -5.81 0.43 -12.06; Si 4.70 2.45 12.37; Si 1.89 -2.39 -13.17; Si 0.55 -4.28 -12.82; Si -0.78 -1.24 13.56; Si -0.84 3.69 -13.16; Si -3.56 -2.39 -13.17; Si 0.61 -0.59 -13.93; Si 0.62 -5.51 12.84; Si 4.66 -1.24 13.56; Si 0.58 3.04 14.26; Si -2.14 -3.04 14.25; Si -4.84 -0.59 -13.93; Si 1.98 1.17 14.63; Si 3.30 -3.04 14.25; Si -6.23 -1.24 13.56; Si -3.46 1.17 14.63; Si 6.05 -0.59 -13.93; Si -0.74 -4.92 14.63"}, "notes_on_the_results": {"doubts": ["In r²SCAN, in the perfect crystal, an electron or hole lies mostly in the host's states and not at the guest, so the energy depends on the cell's size and k-points.", "In r²SCAN, HSE06, DD-PBE0 and PBEsol, in a grain's middle and at the boundary, an electron or hole lies mostly in the host's states and not at the guest, so the energy depends on the cell's size and k-points.", "In DD-PBE0, in a grain's middle and at the boundary, the program questioned a state or an energy (uneven_filling)."]}, "run_times": ["relaxations with the learned potential PET-MAD, which propose the guest's sites, 2 runs (144 to 216 atoms): 52 to 63 s each on 16 vCPUs (AMD EPYC).", "r²SCAN relaxation, 28 runs (144 to 216 atoms): 45 to 1,358 s each on 8 vCPUs (AMD EPYC, Intel Xeon).", "r²SCAN relaxation, in which at least one calculation stopped for want of memory: 461 s on 8 vCPUs (AMD EPYC).", "r²SCAN relaxation (216 atoms): 30 s on one H200.", "r²SCAN single point, with a search for lower electronic states, in the DFT code, 15 runs (144 to 216 atoms): 190 to 1,131 s each on 8 vCPUs (AMD EPYC, AMD EPYC 9755, Intel Xeon).", "r²SCAN band edges of the perfect crystal (2 atoms): 3 s on 16 vCPUs (AMD EPYC).", "HSE06 stresses of the perfect crystal, for its lattice, in the DFT code (2 atoms): 7 s on 16 vCPUs (AMD EPYC).", "HSE06 single point, with a search for lower electronic states, in the DFT code, 3 runs (144 atoms): 17 to 27 s each on one H100.", "HSE06 band edges of the perfect crystal (2 atoms): 5 s on 16 vCPUs (AMD EPYC).", "r²SCAN electronic permittivity of the perfect crystal (2 atoms): 3 s on 16 vCPUs (AMD EPYC).", "DD-PBE0 stresses of the perfect crystal, for its lattice, in the DFT code (2 atoms): 12 s on 16 vCPUs (AMD EPYC).", "DD-PBE0 single point, with a search for lower electronic states, in the DFT code, 3 runs (144 atoms): 19 to 25 s each on one H100.", "DD-PBE0 band edges of the perfect crystal (2 atoms): 5 s on 16 vCPUs (AMD EPYC).", "PBEsol stresses of the perfect crystal, for its lattice, in the DFT code (2 atoms): 3 s on 16 vCPUs (AMD EPYC).", "PBEsol single point, with a search for lower electronic states, in the DFT code, 3 runs (144 atoms): 214 to 274 s each on 8 vCPUs (AMD EPYC, Intel Xeon).", "PBEsol band edges of the perfect crystal (2 atoms): 3 s on 16 vCPUs (AMD EPYC)."]}